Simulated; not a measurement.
{"material": "amorphous Sc₀.₆Si₀.₄O₁.₀₃N₀.₄₄ on GaN", "family": "amorphous insulators on GaN and silicon carbide", "design": {"channel": "GaN", "host": "Sc", "guest": "Si", "share": 0.4, "nitrogen": 0.3}, "what": "one periodic stack of amorphous Sc₀.₆Si₀.₄O₁.₀₃N₀.₄₄ and GaN(0001), with two interfaces", "formula": "Ga120Sc30H18N144O58Si20", "method": "Quenched from the melt with the learned potential PET-MAD, and partly relaxed in r²SCAN with the channel's inner planes held. The barriers use this stack's line-up, HSE06 edges for the channel, and dielectric-dependent PBE0 edges for the vibrating glass. The channel is two mirrored halves, whose backs are capped with hydrogen and face each other across a gap.", "check_against_measurements": {"summary": "Barriers for holes were compared with 18 photoemission values from three groups, mostly of simple oxides on GaN. A change of insulator within one group's values was 0.63 eV off, against 1.03 eV for predicting no change, but among the metal oxides alone it was hardly better than predicting no change. Barriers for electrons failed the same check (1.6 eV off, no better than no change), and oxynitrides, the interface's own dipole and the other properties are unchecked.", "properties": {"barrier for holes": {"bar": "missed, with an error in a change of 0.63 eV, where 0.5 was allowed and predicting no change gives 1.03", "least_change_taken_as_resolved": "0.65 eV"}}, "failed": {"barrier for electrons": "an error in a change of 1.63 eV, against a bar of 0.50 and 1.60 for predicting no change"}}, "known_limit": "Against 12 measured cases on GaN and SiC, ten of this method's conduction edges were within about 0.8 eV, as often high as low. MgO's was about 3 eV too low, and that of an oxide of Al and Ti 1.5 eV too high. So a change in the barrier for electrons between insulators was no better than predicting none.", "caveats": ["By our own rule, a cell is partly crystallised if its cations' strongest Bragg peak is over half a perfect crystal's. Glassy ones have 0.15 to 0.4 of it, and some lie between.", "The hybrid's gaps of these glasses can miss those of real films by about 2 eV either way. Silica's is 9.9 eV against a measured 8.9 (Afanas'ev and Stesmans, 2000), and MgO's barriers on GaN are 2.3 eV for holes and 0.1 for electrons, against a measured 1.2 and 2.8 (Supardan and colleagues, 2019)."], "quench_ps": 13.8, "partly_crystallised": false, "strongest_bragg_peak_of_the_cations": 0.227, "barriers_ev": {"electrons": 2.022, "holes": 0.111}, "r2scan_gap_at_one_k_point_ev": 1.575, "largest_force_left_ev_angstrom": 0.07, "structure_from_learned_potential": {"lattice_angstrom": [[9.567, 5.524, 0.0], [-9.567, 5.524, 0.0], [0.0, 0.0, 46.42]], "sites_fractional": [["Ga", 0.002, 0.4967, 0.6032], ["Ga", 0.1679, 0.8289, 0.6034], ["Ga", 0.9989, 0.9918, 0.6058], ["Ga", 0.1672, 0.3289, 0.6027], ["Ga", 0.3333, 0.6639, 0.6031], ["Ga", 0.3383, 0.1636, 0.6029], ["Ga", 0.4963, 0.4935, 0.602], ["Ga", 0.6657, 0.8279, 0.6087], ["Ga", 0.4997, 0.9949, 0.6058], ["Ga", 0.6637, 0.3285, 0.6066], ["Ga", 0.8317, 0.6586, 0.604], ["Ga", 0.8344, 0.162, 0.6057], ["N", 0.1652, 0.6628, 0.5895], ["N", 0.3355, 0.9957, 0.5899], ["N", 0.1662, 0.161, 0.5916], ["N", 0.3302, 0.4955, 0.589], ["N", 0.5029, 0.8308, 0.5913], ["N", 0.5032, 0.3298, 0.5897], ["N", 0.666, 0.6629, 0.5912], ["N", 0.833, 0.9942, 0.5923], ["N", 0.6669, 0.1638, 0.5924], ["N", 0.8317, 0.4908, 0.5913], ["N", 0.9991, 0.8271, 0.5905], ["N", 0.9993, 0.3286, 0.5906], ["Ga", 0.1665, 0.6664, 0.5479], ["Ga", 0.3341, 0.9992, 0.5483], ["Ga", 0.1662, 0.1654, 0.5487], ["Ga", 0.3329, 0.4997, 0.5476], ["Ga", 0.5015, 0.8336, 0.5492], ["Ga", 0.5011, 0.3329, 0.548], ["Ga", 0.667, 0.6675, 0.549], ["Ga", 0.8328, 0.9986, 0.5497], ["Ga", 0.6665, 0.1664, 0.5495], ["Ga", 0.8326, 0.4984, 0.5487], ["Ga", 0.9999, 0.8327, 0.5486], ["Ga", 0.9994, 0.3324, 0.5484], ["N", 0.0, 0.5, 0.5347], ["N", 0.1667, 0.8333, 0.5347], ["N", 0.0, 0.0, 0.5347], ["N", 0.1667, 0.3333, 0.5347], ["N", 0.3333, 0.6667, 0.5347], ["N", 0.3333, 0.1667, 0.5347], ["N", 0.5, 0.5, 0.5347], ["N", 0.6667, 0.8333, 0.5347], ["N", 0.5, 0.0, 0.5347], ["N", 0.6667, 0.3333, 0.5347], ["N", 0.8333, 0.6667, 0.5347], ["N", 0.8333, 0.1667, 0.5347], ["Ga", 0.0, 0.5, 0.4925], ["Ga", 0.1667, 0.8333, 0.4925], ["Ga", 0.0, 0.0, 0.4925], ["Ga", 0.1667, 0.3333, 0.4925], ["Ga", 0.3333, 0.6667, 0.4925], ["Ga", 0.3333, 0.1667, 0.4925], ["Ga", 0.5, 0.5, 0.4925], ["Ga", 0.6667, 0.8333, 0.4925], ["Ga", 0.5, 0.0, 0.4925], ["Ga", 0.6667, 0.3333, 0.4925], ["Ga", 0.8333, 0.6667, 0.4925], ["Ga", 0.8333, 0.1667, 0.4925], ["N", 0.1667, 0.6667, 0.4787], ["N", 0.3333, 1.0, 0.4787], ["N", 0.1667, 0.1667, 0.4787], ["N", 0.3333, 0.5, 0.4787], ["N", 0.5, 0.8333, 0.4787], ["N", 0.5, 0.3333, 0.4787], ["N", 0.6667, 0.6667, 0.4787], ["N", 0.8333, 1.0, 0.4787], ["N", 0.6667, 0.1667, 0.4787], ["N", 0.8333, 0.5, 0.4787], ["N", 0.0, 0.8333, 0.4787], ["N", 1.0, 0.3333, 0.4787], ["Ga", 0.1667, 0.6667, 0.4366], ["Ga", 0.3333, 1.0, 0.4366], ["Ga", 0.1667, 0.1667, 0.4366], ["Ga", 0.3333, 0.5, 0.4366], ["Ga", 0.5, 0.8333, 0.4366], ["Ga", 0.5, 0.3333, 0.4366], ["Ga", 0.6667, 0.6667, 0.4366], ["Ga", 0.8333, 1.0, 0.4366], ["Ga", 0.6667, 0.1667, 0.4366], ["Ga", 0.8333, 0.5, 0.4366], ["Ga", 0.0, 0.8333, 0.4366], ["Ga", 1.0, 0.3333, 0.4366], ["N", 0.0, 0.5, 0.4228], ["N", 0.1667, 0.8333, 0.4228], ["N", 0.0, 0.0, 0.4228], ["N", 0.1667, 0.3333, 0.4228], ["N", 0.3333, 0.6667, 0.4228], ["N", 0.3333, 0.1667, 0.4228], ["N", 0.5, 0.5, 0.4228], ["N", 0.6667, 0.8333, 0.4228], ["N", 0.5, 0.0, 0.4228], ["N", 0.6667, 0.3333, 0.4228], ["N", 0.8333, 0.6667, 0.4228], ["N", 0.8333, 0.1667, 0.4228], ["Ga", 0.0, 0.5, 0.3806], ["Ga", 0.1667, 0.8333, 0.3806], ["Ga", 0.0, 0.0, 0.3806], ["Ga", 0.1667, 0.3333, 0.3806], ["Ga", 0.3333, 0.6667, 0.3806], ["Ga", 0.3333, 0.1667, 0.3806], ["Ga", 0.5, 0.5, 0.3806], ["Ga", 0.6667, 0.8333, 0.3806], ["Ga", 0.5, 0.0, 0.3806], ["Ga", 0.6667, 0.3333, 0.3806], ["Ga", 0.8333, 0.6667, 0.3806], ["Ga", 0.8333, 0.1667, 0.3806], ["N", 0.1667, 0.6667, 0.3668], ["N", 0.3333, 1.0, 0.3668], ["N", 0.1667, 0.1667, 0.3668], ["N", 0.3333, 0.5, 0.3668], ["N", 0.5, 0.8333, 0.3668], ["N", 0.5, 0.3333, 0.3668], ["N", 0.6667, 0.6667, 0.3668], ["N", 0.8333, 1.0, 0.3668], ["N", 0.6667, 0.1667, 0.3668], ["N", 0.8333, 0.5, 0.3668], ["N", 0.0, 0.8333, 0.3668], ["N", 1.0, 0.3333, 0.3668], ["H", 0.3333, 1.0, 0.3449], ["H", 0.1667, 0.1667, 0.3449], ["H", 0.3333, 0.5, 0.3449], ["H", 0.5, 0.8333, 0.3449], ["H", 0.6667, 0.6667, 0.3449], ["H", 0.6667, 0.1667, 0.3449], ["H", 0.8333, 0.5, 0.3449], ["H", 0.0, 0.8333, 0.3449], ["H", 1.0, 0.3333, 0.3449], ["Ga", 0.0019, 0.511, 0.9969], ["Ga", 0.1724, 0.8359, 0.0], ["Ga", 0.9967, 0.0042, 0.0007], ["Ga", 0.1648, 0.3407, 0.9996], ["Ga", 0.3411, 0.67, 0.9995], ["Ga", 0.3332, 0.1703, 0.0003], ["Ga", 0.5024, 0.4992, 0.0002], ["Ga", 0.672, 0.8378, 0.0028], ["Ga", 0.4996, 0.003, 0.0018], ["Ga", 0.6662, 0.3327, 0.0008], ["Ga", 0.8304, 0.668, 0.0064], ["Ga", 0.8287, 0.1646, 0.999], ["N", 0.1736, 0.6697, 0.0137], ["N", 0.3345, 0.0046, 0.0147], ["N", 0.1652, 0.1709, 0.0131], ["N", 0.335, 0.5012, 0.0137], ["N", 0.5027, 0.8385, 0.014], ["N", 0.5008, 0.3334, 0.0142], ["N", 0.6651, 0.6669, 0.0164], ["N", 0.8356, 0.0053, 0.0157], ["N", 0.6658, 0.1682, 0.0146], ["N", 0.8313, 0.5007, 0.0137], ["N", 0.0009, 0.8363, 0.0126], ["N", 0.9947, 0.3375, 0.0119], ["Ga", 0.1678, 0.6664, 0.0555], ["Ga", 0.3337, 0.0008, 0.0563], ["Ga", 0.167, 0.168, 0.0557], ["Ga", 0.3334, 0.5002, 0.0558], ["Ga", 0.4994, 0.8336, 0.0562], ["Ga", 0.5002, 0.3335, 0.0562], ["Ga", 0.6653, 0.6663, 0.0577], ["Ga", 0.8338, 0.0013, 0.0568], ["Ga", 0.667, 0.1667, 0.0563], ["Ga", 0.8335, 0.4984, 0.0564], ["Ga", 0.0017, 0.8352, 0.0564], ["Ga", 0.999, 0.3339, 0.0548], ["N", 0.0, 0.5, 0.0697], ["N", 0.1667, 0.8333, 0.0697], ["N", 0.0, 0.0, 0.0697], ["N", 0.1667, 0.3333, 0.0697], ["N", 0.3333, 0.6667, 0.0697], ["N", 0.3333, 0.1667, 0.0697], ["N", 0.5, 0.5, 0.0697], ["N", 0.6667, 0.8333, 0.0697], ["N", 0.5, 0.0, 0.0697], ["N", 0.6667, 0.3333, 0.0697], ["N", 0.8333, 0.6667, 0.0697], ["N", 0.8333, 0.1667, 0.0697], ["Ga", 0.0, 0.5, 0.1119], ["Ga", 0.1667, 0.8333, 0.1119], ["Ga", 0.0, 0.0, 0.1119], ["Ga", 0.1667, 0.3333, 0.1119], ["Ga", 0.3333, 0.6667, 0.1119], ["Ga", 0.3333, 0.1667, 0.1119], ["Ga", 0.5, 0.5, 0.1119], ["Ga", 0.6667, 0.8333, 0.1119], ["Ga", 0.5, 0.0, 0.1119], ["Ga", 0.6667, 0.3333, 0.1119], ["Ga", 0.8333, 0.6667, 0.1119], ["Ga", 0.8333, 0.1667, 0.1119], ["N", 0.1667, 0.6667, 0.1257], ["N", 0.3333, 1.0, 0.1257], ["N", 0.1667, 0.1667, 0.1257], ["N", 0.3333, 0.5, 0.1257], ["N", 0.5, 0.8333, 0.1257], ["N", 0.5, 0.3333, 0.1257], ["N", 0.6667, 0.6667, 0.1257], ["N", 0.8333, 1.0, 0.1257], ["N", 0.6667, 0.1667, 0.1257], ["N", 0.8333, 0.5, 0.1257], ["N", 0.0, 0.8333, 0.1257], ["N", 1.0, 0.3333, 0.1257], ["Ga", 0.1667, 0.6667, 0.1678], ["Ga", 0.3333, 1.0, 0.1678], ["Ga", 0.1667, 0.1667, 0.1678], ["Ga", 0.3333, 0.5, 0.1678], ["Ga", 0.5, 0.8333, 0.1678], ["Ga", 0.5, 0.3333, 0.1678], ["Ga", 0.6667, 0.6667, 0.1678], ["Ga", 0.8333, 1.0, 0.1678], ["Ga", 0.6667, 0.1667, 0.1678], ["Ga", 0.8333, 0.5, 0.1678], ["Ga", 0.0, 0.8333, 0.1678], ["Ga", 1.0, 0.3333, 0.1678], ["N", 0.0, 0.5, 0.1816], ["N", 0.1667, 0.8333, 0.1816], ["N", 0.0, 0.0, 0.1816], ["N", 0.1667, 0.3333, 0.1816], ["N", 0.3333, 0.6667, 0.1816], ["N", 0.3333, 0.1667, 0.1816], ["N", 0.5, 0.5, 0.1816], ["N", 0.6667, 0.8333, 0.1816], ["N", 0.5, 0.0, 0.1816], ["N", 0.6667, 0.3333, 0.1816], ["N", 0.8333, 0.6667, 0.1816], ["N", 0.8333, 0.1667, 0.1816], ["Ga", 0.0, 0.5, 0.2238], ["Ga", 0.1667, 0.8333, 0.2238], ["Ga", 0.0, 0.0, 0.2238], ["Ga", 0.1667, 0.3333, 0.2238], ["Ga", 0.3333, 0.6667, 0.2238], ["Ga", 0.3333, 0.1667, 0.2238], ["Ga", 0.5, 0.5, 0.2238], ["Ga", 0.6667, 0.8333, 0.2238], ["Ga", 0.5, 0.0, 0.2238], ["Ga", 0.6667, 0.3333, 0.2238], ["Ga", 0.8333, 0.6667, 0.2238], ["Ga", 0.8333, 0.1667, 0.2238], ["N", 0.1667, 0.6667, 0.2376], ["N", 0.3333, 1.0, 0.2376], ["N", 0.1667, 0.1667, 0.2376], ["N", 0.3333, 0.5, 0.2376], ["N", 0.5, 0.8333, 0.2376], ["N", 0.5, 0.3333, 0.2376], ["N", 0.6667, 0.6667, 0.2376], ["N", 0.8333, 1.0, 0.2376], ["N", 0.6667, 0.1667, 0.2376], ["N", 0.8333, 0.5, 0.2376], ["N", 0.0, 0.8333, 0.2376], ["N", 1.0, 0.3333, 0.2376], ["H", 0.3333, 1.0, 0.2596], ["H", 0.1667, 0.1667, 0.2596], ["H", 0.3333, 0.5, 0.2596], ["H", 0.5, 0.8333, 0.2596], ["H", 0.6667, 0.6667, 0.2596], ["H", 0.6667, 0.1667, 0.2596], ["H", 0.8333, 0.5, 0.2596], ["H", 0.0, 0.8333, 0.2596], ["H", 1.0, 0.3333, 0.2596], ["N", 0.3148, 0.6466, 0.6433], ["O", 0.8971, 0.1419, 0.8132], ["Si", 0.8087, 0.3, 0.8937], ["Sc", 0.15, 0.0391, 0.7794], ["Si", 0.27, 0.3615, 0.8144], ["O", 0.0235, 0.5005, 0.6452], ["O", 0.5244, 0.2247, 0.7045], ["O", 0.1397, 0.6741, 0.806], ["Si", 0.2996, 0.5262, 0.8665], ["O", 0.5606, 0.9981, 0.7959], ["O", 0.4049, 0.6804, 0.9607], ["O", 0.6964, 0.7385, 0.8069], ["Sc", 0.0908, 0.4574, 0.9309], ["O", 0.9719, 0.0346, 0.9607], ["Si", 0.0465, 0.7412, 0.7126], ["O", 0.2616, 0.5153, 0.9009], ["O", 0.0308, 0.4346, 0.7506], ["Si", 0.1563, 0.3045, 0.6794], ["Si", 0.8207, 0.7348, 0.7861], ["O", 0.2311, 0.817, 0.8565], ["O", 0.1399, 0.1799, 0.8983], ["O", 0.5277, 0.1071, 0.8465], ["O", 0.406, 0.3318, 0.9014], ["N", 0.8759, 0.6296, 0.7023], ["O", 0.57, 0.3062, 0.7923], ["Sc", 0.5855, 0.5944, 0.8392], ["N", 0.0039, 0.1817, 0.6938], ["Sc", 0.91, 0.8359, 0.8935], ["O", 0.9779, 0.758, 0.9236], ["O", 0.1522, 0.6956, 0.6952], ["O", 0.6617, 0.1875, 0.9119], ["Sc", 0.4049, 0.1434, 0.8196], ["O", 0.1666, 0.6751, 0.9164], ["N", 0.2003, 0.858, 0.9603], ["N", 0.4563, 0.0002, 0.745], ["O", 0.0122, 0.9681, 0.6455], ["N", 0.7442, 0.8145, 0.7022], ["O", 0.2734, 0.9771, 0.7974], ["Sc", 0.4739, 0.6126, 0.6664], ["Sc", 0.1995, 0.0028, 0.6622], ["N", 0.6678, 0.8011, 0.6492], ["Sc", 0.1882, 0.58, 0.7269], ["N", 0.7647, 0.6711, 0.8694], ["O", 0.8389, 0.6373, 0.6434], ["Sc", 0.3629, 0.717, 0.9176], ["O", 0.7881, 0.4368, 0.8892], ["Si", 0.5934, 0.0047, 0.7615], ["N", 0.3299, 0.1665, 0.9589], ["Si", 0.4016, 0.0836, 0.7224], ["O", 0.3349, 0.9858, 0.693], ["Sc", 0.1152, 0.0954, 0.7172], ["Si", 0.7311, 0.4201, 0.8033], ["O", 0.6552, 0.3336, 0.6488], ["Sc", 0.1588, 0.1858, 0.9411], ["O", 0.0639, 0.8984, 0.701], ["Sc", 0.4948, 0.6609, 0.7724], ["O", 0.9672, 0.596, 0.8506], ["O", 0.3555, 0.1624, 0.6424], ["Si", 0.554, 0.6751, 0.9503], ["Sc", 0.3823, 0.9845, 0.8755], ["O", 0.2567, 0.2376, 0.6861], ["O", 0.606, 0.8619, 0.7561], ["Sc", 0.9511, 0.2471, 0.7709], ["O", 0.0059, 0.0884, 0.7533], ["Sc", 0.9294, 0.1249, 0.8842], ["Si", 0.8598, 0.1771, 0.68], ["Sc", 0.509, 0.3513, 0.9369], ["O", 0.4528, 0.4583, 0.6403], ["Sc", 0.6124, 0.1509, 0.6739], ["O", 0.9707, 0.986, 0.8615], ["O", 0.961, 0.8747, 0.7987], ["Si", 0.3259, 0.0143, 0.9469], ["Sc", 0.853, 0.49, 0.6691], ["N", 0.8103, 0.5772, 0.786], ["Sc", 0.8611, 0.7965, 0.668], ["O", 0.717, 0.9642, 0.8506], ["O", 0.1602, 0.3472, 0.9591], ["N", 0.2811, 0.2286, 0.799], ["N", 0.2653, 0.3623, 0.8529], ["Si", 0.8064, 0.9783, 0.9467], ["Sc", 0.2863, 0.8334, 0.7718], ["N", 0.01, 0.5566, 0.9586], ["O", 0.6934, 0.4509, 0.837], ["Si", 0.134, 0.6733, 0.841], ["O", 0.7953, 0.7761, 0.7543], ["O", 0.4205, 0.5035, 0.8057], ["Sc", 0.6135, 0.8297, 0.8825], ["N", 0.7653, 0.1054, 0.9599], ["N", 0.6965, 0.8221, 0.9635], ["N", 0.1038, 0.7375, 0.7473], ["O", 0.3271, 0.6696, 0.7597], ["O", 0.1688, 0.5452, 0.8506], ["O", 0.52, 0.522, 0.7508], ["Si", 0.2833, 0.2486, 0.8773], ["Sc", 0.4314, 0.3241, 0.7651], ["Si", 0.8087, 0.5477, 0.863], ["O", 0.8261, 0.2437, 0.8614], ["O", 0.836, 0.1663, 0.645], ["N", 0.8174, 0.958, 0.9107], ["O", 0.5016, 0.9901, 0.6461], ["Sc", 0.8631, 0.9497, 0.8266], ["O", 0.1337, 0.3684, 0.8024], ["Sc", 0.3397, 0.8242, 0.6686], ["O", 0.7602, 0.1192, 0.755], ["Si", 0.6526, 0.8728, 0.6814], ["Si", 0.1708, 0.5094, 0.6559], ["N", 0.943, 0.2981, 0.9097], ["Si", 0.0784, 0.712, 0.9401], ["Sc", 0.9904, 0.5651, 0.7754], ["O", 0.1949, 0.8442, 0.6429], ["O", 0.3123, 0.1406, 0.8589], ["O", 0.6556, 0.2968, 0.9602], ["N", 0.4643, 0.6522, 0.8597], ["Sc", 0.6887, 0.1045, 0.8279], ["O", 0.3263, 0.0226, 0.9129], ["O", 0.4881, 0.0311, 0.958], ["Sc", 0.9862, 0.357, 0.8305], ["N", 0.8488, 0.3615, 0.8026], ["O", 0.8284, 0.3063, 0.6873], ["O", 0.543, 0.695, 0.9165], ["Sc", 0.6974, 0.6244, 0.7212], ["O", 0.4825, 0.7805, 0.6897], ["Si", 0.6542, 0.1558, 0.9465], ["Sc", 0.7939, 0.9529, 0.7356], ["N", 0.2115, 0.4733, 0.6898], ["O", 0.478, 0.8871, 0.8951], ["N", 0.71, 0.0377, 0.6933], ["O", 0.1483, 0.3471, 0.644], ["N", 0.2933, 0.1314, 0.7415], ["N", 0.5359, 0.5184, 0.9603], ["Sc", 0.4743, 0.3344, 0.6691], ["O", 0.5484, 0.5115, 0.692]]}, "structure_after_r2scan": {"lattice_angstrom": [[9.567, 5.524, 0.0], [-9.567, 5.524, 0.0], [0.0, 0.0, 46.42]], "sites_fractional": [["Ga", 0.0034, 0.4998, 0.6031], ["Ga", 0.1693, 0.8328, 0.6035], ["Ga", 0.0001, 0.995, 0.6056], ["Ga", 0.1684, 0.3324, 0.6027], ["Ga", 0.3344, 0.6675, 0.603], ["Ga", 0.3396, 0.1671, 0.6029], ["Ga", 0.4977, 0.497, 0.602], ["Ga", 0.6671, 0.8307, 0.6084], ["Ga", 0.5012, 0.9984, 0.6057], ["Ga", 0.6652, 0.3317, 0.6066], ["Ga", 0.8335, 0.6621, 0.6038], ["Ga", 0.8359, 0.1651, 0.6054], ["N", 0.1661, 0.6662, 0.5895], ["N", 0.337, 0.9993, 0.5898], ["N", 0.1675, 0.1645, 0.5915], ["N", 0.3314, 0.4986, 0.589], ["N", 0.5041, 0.834, 0.5911], ["N", 0.5047, 0.3332, 0.5897], ["N", 0.6676, 0.6656, 0.5909], ["N", 0.8343, 0.9972, 0.592], ["N", 0.6684, 0.167, 0.5922], ["N", 0.8333, 0.4939, 0.5912], ["N", 0.0006, 0.8303, 0.5904], ["N", 0.001, 0.3319, 0.5904], ["Ga", 0.1667, 0.667, 0.548], ["Ga", 0.3344, 0.9996, 0.5484], ["Ga", 0.1663, 0.1659, 0.5488], ["Ga", 0.3329, 0.5001, 0.5477], ["Ga", 0.5016, 0.8342, 0.5492], ["Ga", 0.5014, 0.3334, 0.5482], ["Ga", 0.6671, 0.6678, 0.549], ["Ga", 0.8329, 0.9989, 0.5496], ["Ga", 0.6665, 0.1668, 0.5496], ["Ga", 0.8327, 0.4987, 0.5488], ["Ga", 0.0002, 0.8331, 0.5486], ["Ga", 0.9996, 0.3328, 0.5484], ["N", 0.0, 0.5, 0.5347], ["N", 0.1667, 0.8333, 0.5347], ["N", 0.0, 0.0, 0.5347], ["N", 0.1667, 0.3333, 0.5347], ["N", 0.3333, 0.6667, 0.5347], ["N", 0.3333, 0.1667, 0.5347], ["N", 0.5, 0.5, 0.5347], ["N", 0.6667, 0.8333, 0.5347], ["N", 0.5, 0.0, 0.5347], ["N", 0.6667, 0.3333, 0.5347], ["N", 0.8333, 0.6667, 0.5347], ["N", 0.8333, 0.1667, 0.5347], ["Ga", 0.0, 0.5, 0.4925], ["Ga", 0.1667, 0.8333, 0.4925], ["Ga", 0.0, 0.0, 0.4925], ["Ga", 0.1667, 0.3333, 0.4925], ["Ga", 0.3333, 0.6667, 0.4925], ["Ga", 0.3333, 0.1667, 0.4925], ["Ga", 0.5, 0.5, 0.4925], ["Ga", 0.6667, 0.8333, 0.4925], ["Ga", 0.5, 0.0, 0.4925], ["Ga", 0.6667, 0.3333, 0.4925], ["Ga", 0.8333, 0.6667, 0.4925], ["Ga", 0.8333, 0.1667, 0.4925], ["N", 0.1667, 0.6667, 0.4787], ["N", 0.3333, 1.0, 0.4787], ["N", 0.1667, 0.1667, 0.4787], ["N", 0.3333, 0.5, 0.4787], ["N", 0.5, 0.8333, 0.4787], ["N", 0.5, 0.3333, 0.4787], ["N", 0.6667, 0.6667, 0.4787], ["N", 0.8333, 1.0, 0.4787], ["N", 0.6667, 0.1667, 0.4787], ["N", 0.8333, 0.5, 0.4787], ["N", 0.0, 0.8333, 0.4787], ["N", 1.0, 0.3333, 0.4787], ["Ga", 0.1667, 0.6667, 0.4366], ["Ga", 0.3333, 1.0, 0.4366], ["Ga", 0.1667, 0.1667, 0.4366], ["Ga", 0.3333, 0.5, 0.4366], ["Ga", 0.5, 0.8333, 0.4366], ["Ga", 0.5, 0.3333, 0.4366], ["Ga", 0.6667, 0.6667, 0.4366], ["Ga", 0.8333, 1.0, 0.4366], ["Ga", 0.6667, 0.1667, 0.4366], ["Ga", 0.8333, 0.5, 0.4366], ["Ga", 0.0, 0.8333, 0.4366], ["Ga", 1.0, 0.3333, 0.4366], ["N", 0.0, 0.5, 0.4228], ["N", 0.1667, 0.8333, 0.4228], ["N", 0.0, 0.0, 0.4228], ["N", 0.1667, 0.3333, 0.4228], ["N", 0.3333, 0.6667, 0.4228], ["N", 0.3333, 0.1667, 0.4228], ["N", 0.5, 0.5, 0.4228], ["N", 0.6667, 0.8333, 0.4228], ["N", 0.5, 0.0, 0.4228], ["N", 0.6667, 0.3333, 0.4228], ["N", 0.8333, 0.6667, 0.4228], ["N", 0.8333, 0.1667, 0.4228], ["Ga", 0.0, 0.5, 0.3806], ["Ga", 0.1667, 0.8333, 0.3806], ["Ga", 0.0, 0.0, 0.3806], ["Ga", 0.1667, 0.3333, 0.3806], ["Ga", 0.3333, 0.6667, 0.3806], ["Ga", 0.3333, 0.1667, 0.3806], ["Ga", 0.5, 0.5, 0.3806], ["Ga", 0.6667, 0.8333, 0.3806], ["Ga", 0.5, 0.0, 0.3806], ["Ga", 0.6667, 0.3333, 0.3806], ["Ga", 0.8333, 0.6667, 0.3806], ["Ga", 0.8333, 0.1667, 0.3806], ["N", 0.1667, 0.6667, 0.3668], ["N", 0.3333, 1.0, 0.3668], ["N", 0.1667, 0.1667, 0.3668], ["N", 0.3333, 0.5, 0.3668], ["N", 0.5, 0.8333, 0.3668], ["N", 0.5, 0.3333, 0.3668], ["N", 0.6667, 0.6667, 0.3668], ["N", 0.8333, 1.0, 0.3668], ["N", 0.6667, 0.1667, 0.3668], ["N", 0.8333, 0.5, 0.3668], ["N", 0.0, 0.8333, 0.3668], ["N", 1.0, 0.3333, 0.3668], ["H", 0.3333, 1.0, 0.3449], ["H", 0.1667, 0.1667, 0.3449], ["H", 0.3333, 0.5, 0.3449], ["H", 0.5, 0.8333, 0.3449], ["H", 0.6667, 0.6667, 0.3449], ["H", 0.6667, 0.1667, 0.3449], ["H", 0.8333, 0.5, 0.3449], ["H", 0.0, 0.8333, 0.3449], ["H", 1.0, 0.3333, 0.3449], ["Ga", 0.0007, 0.5098, 0.9964], ["Ga", 0.1713, 0.834, 0.9994], ["Ga", 0.9959, 0.0043, 0.9994], ["Ga", 0.1632, 0.339, 0.9984], ["Ga", 0.3395, 0.6684, 0.9996], ["Ga", 0.3316, 0.1689, 0.0002], ["Ga", 0.5011, 0.4981, 0.9999], ["Ga", 0.6709, 0.8365, 0.0022], ["Ga", 0.4982, 0.0016, 0.0014], ["Ga", 0.6653, 0.3317, 0.0005], ["Ga", 0.8291, 0.6676, 0.0054], ["Ga", 0.827, 0.1628, 0.9984], ["N", 0.172, 0.6684, 0.0136], ["N", 0.3333, 0.0028, 0.0146], ["N", 0.1638, 0.1701, 0.0129], ["N", 0.333, 0.4991, 0.0135], ["N", 0.5019, 0.8378, 0.014], ["N", 0.5002, 0.3326, 0.0141], ["N", 0.6639, 0.6659, 0.0161], ["N", 0.8348, 0.0042, 0.0152], ["N", 0.6648, 0.1669, 0.0144], ["N", 0.8303, 0.5004, 0.0135], ["N", 0.0001, 0.8362, 0.0122], ["N", 0.9938, 0.336, 0.0115], ["Ga", 0.1676, 0.6664, 0.0553], ["Ga", 0.3336, 0.0006, 0.0562], ["Ga", 0.1663, 0.1678, 0.0553], ["Ga", 0.3328, 0.4996, 0.0555], ["Ga", 0.4996, 0.8338, 0.0561], ["Ga", 0.5001, 0.3334, 0.0559], ["Ga", 0.6652, 0.6661, 0.0573], ["Ga", 0.8339, 0.0013, 0.0564], ["Ga", 0.6669, 0.1664, 0.0561], ["Ga", 0.8334, 0.4987, 0.0561], ["Ga", 0.0014, 0.8353, 0.0559], ["Ga", 0.999, 0.3337, 0.0544], ["N", 0.0, 0.5, 0.0697], ["N", 0.1667, 0.8333, 0.0697], ["N", 0.0, 0.0, 0.0697], ["N", 0.1667, 0.3333, 0.0697], ["N", 0.3333, 0.6667, 0.0697], ["N", 0.3333, 0.1667, 0.0697], ["N", 0.5, 0.5, 0.0697], ["N", 0.6667, 0.8333, 0.0697], ["N", 0.5, 0.0, 0.0697], ["N", 0.6667, 0.3333, 0.0697], ["N", 0.8333, 0.6667, 0.0697], ["N", 0.8333, 0.1667, 0.0697], ["Ga", 0.0, 0.5, 0.1119], ["Ga", 0.1667, 0.8333, 0.1119], ["Ga", 0.0, 0.0, 0.1119], ["Ga", 0.1667, 0.3333, 0.1119], ["Ga", 0.3333, 0.6667, 0.1119], ["Ga", 0.3333, 0.1667, 0.1119], ["Ga", 0.5, 0.5, 0.1119], ["Ga", 0.6667, 0.8333, 0.1119], ["Ga", 0.5, 0.0, 0.1119], ["Ga", 0.6667, 0.3333, 0.1119], ["Ga", 0.8333, 0.6667, 0.1119], ["Ga", 0.8333, 0.1667, 0.1119], ["N", 0.1667, 0.6667, 0.1257], ["N", 0.3333, 1.0, 0.1257], ["N", 0.1667, 0.1667, 0.1257], ["N", 0.3333, 0.5, 0.1257], ["N", 0.5, 0.8333, 0.1257], ["N", 0.5, 0.3333, 0.1257], ["N", 0.6667, 0.6667, 0.1257], ["N", 0.8333, 1.0, 0.1257], ["N", 0.6667, 0.1667, 0.1257], ["N", 0.8333, 0.5, 0.1257], ["N", 0.0, 0.8333, 0.1257], ["N", 1.0, 0.3333, 0.1257], ["Ga", 0.1667, 0.6667, 0.1678], ["Ga", 0.3333, 1.0, 0.1678], ["Ga", 0.1667, 0.1667, 0.1678], ["Ga", 0.3333, 0.5, 0.1678], ["Ga", 0.5, 0.8333, 0.1678], ["Ga", 0.5, 0.3333, 0.1678], ["Ga", 0.6667, 0.6667, 0.1678], ["Ga", 0.8333, 1.0, 0.1678], ["Ga", 0.6667, 0.1667, 0.1678], ["Ga", 0.8333, 0.5, 0.1678], ["Ga", 0.0, 0.8333, 0.1678], ["Ga", 1.0, 0.3333, 0.1678], ["N", 0.0, 0.5, 0.1816], ["N", 0.1667, 0.8333, 0.1816], ["N", 0.0, 0.0, 0.1816], ["N", 0.1667, 0.3333, 0.1816], ["N", 0.3333, 0.6667, 0.1816], ["N", 0.3333, 0.1667, 0.1816], ["N", 0.5, 0.5, 0.1816], ["N", 0.6667, 0.8333, 0.1816], ["N", 0.5, 0.0, 0.1816], ["N", 0.6667, 0.3333, 0.1816], ["N", 0.8333, 0.6667, 0.1816], ["N", 0.8333, 0.1667, 0.1816], ["Ga", 0.0, 0.5, 0.2238], ["Ga", 0.1667, 0.8333, 0.2238], ["Ga", 0.0, 0.0, 0.2238], ["Ga", 0.1667, 0.3333, 0.2238], ["Ga", 0.3333, 0.6667, 0.2238], ["Ga", 0.3333, 0.1667, 0.2238], ["Ga", 0.5, 0.5, 0.2238], ["Ga", 0.6667, 0.8333, 0.2238], ["Ga", 0.5, 0.0, 0.2238], ["Ga", 0.6667, 0.3333, 0.2238], ["Ga", 0.8333, 0.6667, 0.2238], ["Ga", 0.8333, 0.1667, 0.2238], ["N", 0.1667, 0.6667, 0.2376], ["N", 0.3333, 1.0, 0.2376], ["N", 0.1667, 0.1667, 0.2376], ["N", 0.3333, 0.5, 0.2376], ["N", 0.5, 0.8333, 0.2376], ["N", 0.5, 0.3333, 0.2376], ["N", 0.6667, 0.6667, 0.2376], ["N", 0.8333, 1.0, 0.2376], ["N", 0.6667, 0.1667, 0.2376], ["N", 0.8333, 0.5, 0.2376], ["N", 0.0, 0.8333, 0.2376], ["N", 1.0, 0.3333, 0.2376], ["H", 0.3333, 1.0, 0.2596], ["H", 0.1667, 0.1667, 0.2596], ["H", 0.3333, 0.5, 0.2596], ["H", 0.5, 0.8333, 0.2596], ["H", 0.6667, 0.6667, 0.2596], ["H", 0.6667, 0.1667, 0.2596], ["H", 0.8333, 0.5, 0.2596], ["H", 0.0, 0.8333, 0.2596], ["H", 1.0, 0.3333, 0.2596], ["N", 0.3173, 0.6537, 0.6431], ["O", 0.8894, 0.1409, 0.8137], ["Si", 0.7976, 0.2963, 0.8928], ["Sc", 0.145, 0.0381, 0.779], ["Si", 0.2619, 0.3593, 0.8147], ["O", 0.0259, 0.5063, 0.6448], ["O", 0.5275, 0.2331, 0.7046], ["O", 0.1341, 0.6742, 0.806], ["Si", 0.2969, 0.5279, 0.8663], ["O", 0.5523, 0.9809, 0.7951], ["O", 0.4022, 0.6779, 0.9612], ["O", 0.6901, 0.738, 0.8059], ["Sc", 0.0848, 0.452, 0.9295], ["O", 0.9726, 0.0346, 0.9594], ["Si", 0.0488, 0.7478, 0.7124], ["O", 0.2594, 0.5171, 0.9006], ["O", 0.0318, 0.4385, 0.7506], ["Si", 0.159, 0.3115, 0.6792], ["Si", 0.8164, 0.735, 0.7856], ["O", 0.2153, 0.8147, 0.8567], ["O", 0.1221, 0.1729, 0.8965], ["O", 0.514, 0.0948, 0.8452], ["O", 0.3772, 0.3178, 0.9052], ["N", 0.8784, 0.6366, 0.702], ["O", 0.5638, 0.3058, 0.7917], ["Sc", 0.5806, 0.5902, 0.8377], ["N", 0.0068, 0.1879, 0.693], ["Sc", 0.9047, 0.8329, 0.8927], ["O", 0.9749, 0.7562, 0.9231], ["O", 0.153, 0.7016, 0.6945], ["O", 0.6532, 0.1828, 0.9116], ["Sc", 0.3972, 0.1449, 0.8195], ["O", 0.1585, 0.6697, 0.9152], ["N", 0.2003, 0.853, 0.9596], ["N", 0.4555, 0.005, 0.7449], ["O", 0.0147, 0.972, 0.645], ["N", 0.7468, 0.8213, 0.7016], ["O", 0.2712, 0.9798, 0.7969], ["Sc", 0.475, 0.6179, 0.6667], ["Sc", 0.2022, 0.0109, 0.6625], ["N", 0.6697, 0.8058, 0.6486], ["Sc", 0.1877, 0.5862, 0.727], ["N", 0.7598, 0.6686, 0.8681], ["O", 0.8431, 0.6433, 0.643], ["Sc", 0.356, 0.7168, 0.9189], ["O", 0.7724, 0.4307, 0.8888], ["Si", 0.5905, 0.003, 0.7608], ["N", 0.3288, 0.1638, 0.9592], ["Si", 0.4042, 0.0926, 0.7227], ["O", 0.3397, 0.9959, 0.6928], ["Sc", 0.1171, 0.1027, 0.7173], ["Si", 0.7262, 0.4195, 0.8021], ["O", 0.657, 0.3384, 0.6484], ["Sc", 0.1659, 0.1897, 0.9385], ["O", 0.0677, 0.9056, 0.701], ["Sc", 0.495, 0.6666, 0.7724], ["O", 0.9576, 0.5815, 0.85], ["O", 0.3569, 0.1695, 0.6421], ["Si", 0.5501, 0.6722, 0.95], ["Sc", 0.372, 0.9798, 0.8751], ["O", 0.26, 0.2453, 0.6857], ["O", 0.6031, 0.8618, 0.7535], ["Sc", 0.9478, 0.251, 0.7715], ["O", 0.0059, 0.0931, 0.753], ["Sc", 0.9127, 0.1158, 0.8825], ["Si", 0.8627, 0.1834, 0.6793], ["Sc", 0.5056, 0.3471, 0.9372], ["O", 0.4579, 0.4667, 0.6402], ["Sc", 0.6134, 0.1565, 0.6743], ["O", 0.9641, 0.9812, 0.8609], ["O", 0.9565, 0.8733, 0.7985], ["Si", 0.3237, 0.0121, 0.9468], ["Sc", 0.8559, 0.497, 0.6691], ["N", 0.8039, 0.5767, 0.7848], ["Sc", 0.8633, 0.8016, 0.6677], ["O", 0.7154, 0.9634, 0.8515], ["O", 0.1575, 0.3439, 0.958], ["N", 0.2704, 0.2254, 0.7992], ["N", 0.2637, 0.3637, 0.853], ["Si", 0.8053, 0.9759, 0.9459], ["Sc", 0.2899, 0.8381, 0.7723], ["N", 0.0069, 0.5531, 0.958], ["O", 0.6874, 0.4479, 0.836], ["Si", 0.1265, 0.6697, 0.841], ["O", 0.7967, 0.7817, 0.7539], ["O", 0.414, 0.4962, 0.8041], ["Sc", 0.6035, 0.8236, 0.8821], ["N", 0.7635, 0.1034, 0.9592], ["N", 0.6949, 0.8193, 0.9629], ["N", 0.106, 0.7422, 0.7469], ["O", 0.3259, 0.6725, 0.7597], ["O", 0.1671, 0.5462, 0.8503], ["O", 0.5203, 0.529, 0.7504], ["Si", 0.2703, 0.245, 0.8774], ["Sc", 0.426, 0.3333, 0.7663], ["Si", 0.8008, 0.5429, 0.8623], ["O", 0.8085, 0.2399, 0.8602], ["O", 0.8431, 0.1734, 0.6443], ["N", 0.8092, 0.9511, 0.91], ["O", 0.5037, 0.9974, 0.6458], ["Sc", 0.8585, 0.9485, 0.826], ["O", 0.1258, 0.3679, 0.8033], ["Sc", 0.3423, 0.832, 0.6687], ["O", 0.7574, 0.1194, 0.7554], ["Si", 0.6559, 0.8796, 0.6808], ["Si", 0.1735, 0.5171, 0.656], ["N", 0.9363, 0.2976, 0.9073], ["Si", 0.0742, 0.7083, 0.9394], ["Sc", 0.9886, 0.569, 0.7748], ["O", 0.1991, 0.8533, 0.6427], ["O", 0.3085, 0.1426, 0.8596], ["O", 0.6527, 0.2942, 0.9601], ["N", 0.4612, 0.6506, 0.8578], ["Sc", 0.677, 0.0938, 0.8275], ["O", 0.3222, 0.0229, 0.913], ["O", 0.4858, 0.0282, 0.9577], ["Sc", 0.9743, 0.3579, 0.8309], ["N", 0.8447, 0.3625, 0.8009], ["O", 0.8309, 0.3125, 0.6865], ["O", 0.5338, 0.6909, 0.9164], ["Sc", 0.6992, 0.6307, 0.7211], ["O", 0.4858, 0.7888, 0.6889], ["Si", 0.6513, 0.1533, 0.9462], ["Sc", 0.7954, 0.9569, 0.7353], ["N", 0.2133, 0.4802, 0.6897], ["O", 0.4661, 0.8798, 0.8944], ["N", 0.7124, 0.0446, 0.6922], ["O", 0.1541, 0.356, 0.6438], ["N", 0.2946, 0.1398, 0.7413], ["N", 0.5337, 0.5155, 0.9599], ["Sc", 0.477, 0.341, 0.6692], ["O", 0.5537, 0.5199, 0.6914]]}, "definitions": "The barrier for holes is the channel's valence edge less the insulator's, and that for electrons is the insulator's conduction edge less the channel's. By our own rule, the glass's valence edge passes over one filled level for every 20 anions, which in oxides usually puts it 0.2 to 0.7 eV under the highest, and with nitrogen can put it further. Its conduction edge passes over up to as many empty levels that are spread over fewer than ten atoms.", "run_times": ["r²SCAN and HSE06 on the channel's crystal (4 atoms): 11 s on 16 vCPUs (Intel Xeon).", "melt, quench and vibrations of the glass with PET-MAD, 6 runs (112 atoms): 1,580 to 2,376 s each on 4 vCPUs (AMD EPYC, Intel Xeon).", "r²SCAN relaxation of the glass in the DFT code, 6 runs (112 atoms): 109 to 357 s each on 16 vCPUs (AMD EPYC, Intel Xeon).", "levels of the glass in the DFT code, once with HSE06 and twice with dielectric-dependent PBE0, 6 runs (112 atoms): 243 to 431 s each on 16 vCPUs (AMD EPYC, Intel Xeon).", "melt and quench of the insulator on the channel with PET-MAD, 10 runs (300 atoms): 1,520 to 2,464 s each on 16 vCPUs (AMD EPYC).", "r²SCAN relaxation of the stack in the DFT code, 10 runs (390 atoms): 380 to 818 s each on 16 vCPUs (AMD EPYC, Intel Xeon)."]}